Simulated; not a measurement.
{"formula": "RbC4N5", "space_group": "P2_1/c", "property": "point defect", "of": {"defect": "C vacancy", "site_is_one_of": [["C", "4e", 0.1922, 0.5445, 0.4852], ["C", "4e", 0.1938, 0.6764, 0.4755], ["C", "4e", 0.3075, 0.7396, 0.0478], ["C", "4e", 0.4516, 0.7367, 0.6467]]}, "method": {"name": "HSE06 supercell at one k-point, with the atoms held where r²SCAN left them after a search in PBEsol, and corrected for its size", "program": "VASP 6.6.1, with our DFT code for the band gap and the permittivities, and pydefect 0.10.1 for the correction"}, "notes": ["Charges from +2 to −2 were calculated, in a supercell of 80 atoms whose images lie 10.4 Å apart. There, at one mean-value k-point, away from Γ, VASP relaxed 20 defect structures with PBEsol, and then, with r²SCAN, the best at each charge that the defect held. A relaxation stops, often at its first step in the second functional, once it is predicted to gain under 4 meV more in the first or 8 meV in the second, and that gain is counted. One that runs out of steps may have up to 50 meV left. The size correction (after Kumagai and Oba) uses a static permittivity of 3.8 to 4.1 by axis. Of the four sites that C has, only three were calculated.", "Each charge's spin was chosen at a k-point that splits degenerate levels, and in PBEsol unless another came close there, so a higher one may be the true one. Only the nearest neighbours are listed, so longer bonds may be left out.", "The remaining notes are on the crystal's structure and ground state.", "The gap in r²SCAN is typically 20 to 30% too narrow, by our tests."], "caution": "Some of these results are doubtful; see the notes after them.", "structure": {"cell": {"a": 9.424, "b": 10.64, "c": 7.069, "beta": 102.88}, "sites": [["Rb", "4e", 0.1806, 0.1486, 0.4316], ["C", "4e", 0.1922, 0.5445, 0.4852], ["C", "4e", 0.1938, 0.6764, 0.4755], ["C", "4e", 0.3075, 0.7396, 0.0478], ["C", "4e", 0.4516, 0.7367, 0.6467], ["N", "4e", 0.0765, 0.7458, 0.3923], ["N", "4e", 0.1169, 0.6346, 0.9139], ["N", "4e", 0.192, 0.064, 0.9955], ["N", "4e", 0.2548, 0.6224, 0.0066], ["N", "4e", 0.4297, 0.2182, 0.7711]], "relaxed_in": "r²SCAN", "starting_structure": "a measured one from the Crystallography Open Database"}, "values": {"host_band_gap_eV": 4.99, "stable_charges": [1, 0, -1], "transition_levels": [{"charges": "+1/0", "above_valence_band_eV": 0.94, "below_conduction_band_eV": 4.05}, {"charges": "0/-1", "above_valence_band_eV": 4.18, "below_conduction_band_eV": 0.81}]}, "ground_state": {"method": "r²SCAN", "program": "our DFT code", "energy_above_hull_meV_per_atom": 294, "magnetic_order": "none"}, "notes_on_the_results": {"notes": ["VASP then ran HSE06 on three of the defect's structures and on the perfect cell, with the atoms held. Those are the states that were stable in r²SCAN or might become so, and the hybrid hasn't tested any other charge. The valence-band top is the perfect cell's highest level, moved by r²SCAN's step from its k-point to the true top, and the gap of 5.0 eV is HSE06's by our DFT code.", "As the Fermi level rises through the gap, the defect's charge goes from +1 to 0, then −1. (+1/0) lies 0.94 eV above the valence-band top and 4.05 eV below the conduction-band bottom. (0/−1) lies 4.18 eV above the valence-band top and 0.81 eV below the conduction-band bottom.", "Counting from the valence-band top, the study from r²SCAN's energies, in the same gap, has (+1/0) at 0.95 eV; (0/−1) at 4.05 eV.", "At a charge of 0, with two unpaired electrons and 62% of the atoms' spin on one N, one N atom nearby moves 1.0 Å, into the empty site, and then has 1 C at 1.31 Å. At a charge of +1, with one unpaired electron and 73% of the atoms' spin on one N, one N atom nearby moves 1.5 Å, into the empty site, and then has 1 C at 1.26 Å. At a charge of −1, with one unpaired electron and 79% of the atoms' spin on one N, one N atom nearby moves 1.0 Å, into the empty site, and then has 1 C at 1.32 Å.", "At a charge of +1, HSE06 leaves a force of 0.9 eV/Å, net of any in the perfect cell, on an atom, so that state might gain up to some tenths of an eV by relaxing.", "It didn't settle on every site, so a lower one may have been missed.", "HSE06 often makes so wide a gap too narrow, by a few tenths of an eV or, in the widest, by over 2 eV, so levels may lie further from one edge or both than is given, and one just inside the true gap may be missed."], "on_the_method": {"known_error": "This sort of defect wasn't checked systematically, but donors' levels deeper than 0.1 eV were 0.3 eV from measured ones on average, and anion vacancies' 0.5 eV."}}, "run_times": {"this_property": ["Our DFT code, r²SCAN single point (40 atoms, 20 k-points): 16 s on 4 vCPUs (Intel Xeon 6975P-C).", "Our DFT code, HSE06 single point with band energies (40 atoms, 12 k-points, bands at 1 k-point): 2.2 min on 32 vCPUs (AMD EPYC).", "Our DFT code, r²SCAN single point with band energies (40 atoms, 36 k-points, bands at 4 k-points): 7 s on 16 vCPUs (AMD EPYC).", "Our DFT code, r²SCAN DFPT Γ-point phonons, permittivity and Born charges with their ground state (40 atoms, 20 k-points, further k-points of its own for the field's response): 2.6 min on 16 vCPUs (AMD EPYC).", "pydefect, finite-size charge corrections, 19 runs: 2 to 4 s each on 4 vCPUs, summing to 44 s.", "Its runs, timed or not, include those on the perfect crystal, and the semilocal search for the defect's structures."]}}